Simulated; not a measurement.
{"formula": "BaSe2", "space_group": "C2/c", "property": "Seebeck coefficient against doping and temperature", "of": {"carriers": "holes"}, "method": {"name": "Boltzmann equation at a constant relaxation time, on HSE06's bands with spin–orbit coupling, as our own script fitted them to its levels and r²SCAN's", "program": "The DFT code and BoltzTraP2 26.3.1", "known_error": "In our tests on 16 doped crystals with gaps under 1 eV in r²SCAN, it missed 66 measured coefficients by 20 μV/K in the median, and nine in ten by under 70. Our checks add no k-points between the lines that a note describes, so a value can occasionally be off by several times what they show, above all where many bands cross near an edge, as in a supercell."}, "notes": ["Each mass is that of one parabolic band with as many holes and the same conductivity or Seebeck coefficient.", "While one sign of carrier conducts, the coefficient depends on how the relaxation time changes with energy, and not on its length. The second set of values has scattering in proportion to the density of states, which in doped crystals missed measurements by more, nearly always falling short, and sometimes had the wrong sign.", "The highest power factor is sought among the dopings of 10¹⁷ to 10²¹ per cm³ that give the coefficient the carriers' own sign, and leave the Fermi level within 0.5 eV of the gap.", "Doping only moves the Fermi level in the static crystal's bands, which is crude at 10²¹ per cm³. Phonon drag and polarons are left out, and whether the crystal can be so doped or so heated isn't calculated."], "caution": "Some of these results are doubtful; see the notes after them.", "structure": {"cell": {"a": 9.775, "b": 4.915, "c": 9.314, "beta": 117.87}, "sites": [["Ba", "4e", 0, 0.1279, 0.25], ["Se", "8f", 0.1567, 0.3711, 0.0271]], "relaxed_in": "r²SCAN+rVV10", "starting_structure": "a measured one from the Crystallography Open Database"}, "values": {"net_doping_per_cm3": [1e+18, 1e+19, 1e+20, 1e+21], "seebeck_coefficient_microvolt_per_K": {"300 K": [645, 447, 252, 78], "600 K": [715, 517, 319, 129], "900 K": [749, 556, 358, 163]}, "seebeck_coefficient_with_scattering_by_density_of_states_microvolt_per_K": {"300 K": [614, 416, 224, 63], "600 K": [688, 490, 292, 101], "900 K": [713, 524, 326, 129]}, "seebeck_coefficient_by_axis_microvolt_per_K": {"best conducting": {"300 K": [null, null, null, 74], "600 K": [711, 512, 314, 122], "900 K": [742, 549, 350, 155]}, "second": {"300 K": [null, null, null, 85], "600 K": [726, 528, 330, 138], "900 K": [760, 565, 367, 171]}, "third": {"300 K": [null, null, null, null], "600 K": [null, null, null, null], "900 K": [null, null, null, 215]}}, "conductivity_over_relaxation_time_1e18_per_ohm_m_s": {"300 K": [null, null, null, 17], "600 K": [0.018, 0.18, 1.7, 16], "900 K": [0.015, 0.15, 1.5, 14]}, "conductivity_over_relaxation_time_by_axis_1e18_per_ohm_m_s": {"best conducting": {"300 K": [null, null, null, 36], "600 K": [0.036, 0.36, 3.6, 32], "900 K": [0.031, 0.31, 3.0, 27]}, "second": {"300 K": [null, null, null, 15], "600 K": [0.015, 0.15, 1.4, 14], "900 K": [0.013, 0.13, 1.3, 12]}, "third": {"300 K": [null, null, null, null], "600 K": [null, null, null, null], "900 K": [null, null, null, 2.2]}}, "undoped_seebeck_coefficient_microvolt_per_K": {"900 K": -767}, "undoped_seebeck_coefficient_with_scattering_by_density_of_states_microvolt_per_K": {"900 K": -889}, "undoped_seebeck_coefficient_by_axis_microvolt_per_K": {"best conducting": {"900 K": -813}, "second": {"900 K": -654}, "third": {"900 K": null}}, "undoped_conductivity_over_relaxation_time_1e18_per_ohm_m_s": {"900 K": 0.002}, "undoped_conductivity_over_relaxation_time_by_axis_1e18_per_ohm_m_s": {"best conducting": {"900 K": 0.0047}, "second": {"900 K": 0.0013}, "third": {"900 K": null}}, "undoped_carriers_of_each_sign_per_cm3": {"900 K": 1.9e+16}, "fermi_level_below_the_valence_band_top_eV": {"300 K": [-0.13, -0.07, -0.01, 0.1], "600 K": [-0.32, -0.2, -0.08, 0.08], "900 K": [-0.52, -0.34, -0.16, 0.05]}, "conductivity_mass_in_electron_masses": {"300 K": [null, null, null, 1.6], "600 K": [1.6, 1.6, 1.6, 1.8], "900 K": [1.8, 1.8, 1.9, 2.0]}, "seebeck_mass_in_electron_masses": {"300 K": [3.2, 3.2, 3.2, 2.7], "600 K": [2.8, 2.8, 2.8, 2.5], "900 K": [2.5, 2.5, 2.5, 2.3]}, "highest_power_factor_over_relaxation_time_1e10_W_per_m_K2_s": {"300 K": null, "600 K": 28, "900 K": 37}, "doping_at_that_power_factor_per_cm3": {"300 K": null, "600 K": 6e+20, "900 K": 8e+20}, "seebeck_coefficient_at_that_power_factor_microvolt_per_K": {"300 K": null, "600 K": 171, "900 K": 179}, "gap_of_these_bands_eV": 1.58}, "ground_state": {"method": "r²SCAN+rVV10", "program": "dft", "energy_above_hull_meV_per_atom": 11, "magnetic_order": "none"}, "notes_on_the_results": {"notes": ["The bands are r²SCAN's, corrected by a fit to HSE06's own levels at 47 k-points. Near the edges the fit misses a point that is left out of it by about 4 meV, on average.", "The bands have a gap of 1.58 eV, against a gap of 1.00 eV in r²SCAN with spin–orbit coupling.", "Within 0.3 eV of their top, the valence bands have maxima at the zone-boundary point k = (0.5, 0.5, −0.5) (2 valleys) and at Γ (one valley, 0.16 eV lower). Here k is in the reciprocal axes of the conventional cell. Valleys with a barrier of under 15 meV between them count as one. Where two bands cross, the interpolation can make the crossing look like a valley.", "The sums count the calculated bands' states within 1.2 eV of the band edges, with BoltzTraP2's limit on the Fermi function's argument (fd._FD_XMAX) set to 60. For the second set, our script finds the mean squared velocity at each energy in bins of 0.005 meV, on up to eight randomly shifted k-meshes.", "BoltzTraP2 interpolated the bands from 5,114 k-points that symmetry leaves distinct, and misses further points near the edges by about 1 meV. The crystal's lattice planes lie up to 8.2 Å apart, so each k-point near a band edge was put on a line of 16 across the zone, at right angles to those planes. As a check, the sums were repeated with lines of half as many, and with a Fourier series that is smoother from one line to the next, each time with other random shifts. That changes the given tables of Seebeck coefficients and conductivities by 5% or less, with a coefficient's size taken as at least 86 μV/K and at most 500. Any that it changes by over 5%, or doesn't give, is null, as is an axis's coefficient wherever its conductivity is. So is any mass or power factor that rests on one, or itself changes by over 10%, or whose best doping isn't settled. The values along an axis are null wherever it conducts under 2% as well as the best, since the fit's errors of a few meV can exceed the bands' own dispersion along it.", "The undoped values hang on the gap, and the coefficient above all on the assumption that electrons and holes have the same relaxation time. At 900 K they hold only for a perfect crystal, since a real one's defects can outnumber so few carriers. At 300 and 600 K so few carriers cross the gap that they aren't given.", "The values without an axis are for grains of all orientations side by side. In so low a symmetry the axes are the conductivity's principal ones, which are found anew at each doping and temperature. It can conduct under 5% as well along the third as it does at best, so the coefficient there is of little use.", "The remaining notes are on the crystal's structure and ground state.", "At its size, the gap in r²SCAN+rVV10 is typically 20 to 40% too narrow, by our tests, and can be under half the real one."]}, "run_times": {"this_property": ["r²SCAN single point, 2 runs (6 atoms): 7 s (60 k-points) and 14 s (240 k-points) on 4 vCPUs (AMD EPYC).", "r²SCAN single point with band energies, 4 runs (6 atoms, 60 k-points): from 6 s (bands at 15 k-points) to 15 s (bands at 103 k-points) on 4 vCPUs (AMD EPYC), summing to 40 s.", "r²SCAN+SOC single point with band energies, 34 runs (6 atoms, 60 k-points): from 7 s (bands at 9 k-points) to 78 s (bands at 172 k-points) on 16 vCPUs, summing to 26 min.", "Gaussian-process model of a hybrid's correction to the bands, 3 runs: 2 s each on 4 vCPUs (AMD EPYC), summing to 6 s.", "HSE06+SOC single point with band energies, 2 runs (6 atoms, 25 k-points, light settings): 78 s (bands at 17 k-points) and 1.9 min (bands at 21 k-points) on 16 vCPUs (AMD EPYC).", "BoltzTraP2, band interpolation and Boltzmann transport, 3 runs (6 atoms, 6 bands): from 3.2 min (2,562 irreducible k-points) to 6.9 min (5,114 irreducible k-points) on 16 vCPUs (AMD EPYC), summing to 14 min.", "BoltzTraP2, band interpolation and search for valleys (6 atoms, 6 bands, 636 irreducible k-points): 29 s on 4 vCPUs (AMD EPYC).", "Together these used 12 vCPU-hours."]}}